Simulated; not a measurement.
{"formula": "Y2Rh5InGe2", "space_group": "P4/mbm", "property": "relaxed structure and formation energy", "method": {"name": "r²SCAN", "program": "dft", "known_error": "On alloys and other crystals with few anions or none in our tests, it missed measured formation enthalpies by 0.05 eV per atom and volumes by 1.5% on average. Its competing phases and elements may have used any of our builds. Put on one zero, their energies agreed within 0.13 meV per atom in nine of ten, but about one magnetic run in fifty ended in another state."}, "notes": ["A learned potential took the relaxation's first steps, and DFT finished it. No distortion of lower symmetry was looked for, except any that an order of spins or orbitals brings, so the crystal may be unstable against one.", "The hull is built from a list of measured and predicted phases of these elements, in the same method. Most of those were relaxed by a learned potential and then loosely by DFT, which in a few left the potential's cell as it was.", "In our tests the cohesive energies of 22 transition metals missed by 0.4 eV per atom on average, and a compound carries its elements' errors in proportion.", "The states at the Fermi level are averaged over about 0.1 eV.", "A label such as Rh1 counts that element's sites, in the structure's order.", "The formation energy is relative to hcp Y (ferromagnetic in r²SCAN, unlike the real metal; the moments lower that metal by about 40 meV per Y atom), fcc Rh, tetragonal In and diamond Ge.", "Our list of phases has no other structure of this formula, so none was compared."], "values": {"formation_energy_eV_per_atom": -0.855, "energy_above_hull_meV_per_atom": 6, "cohesive_energy_eV_per_atom": 5.42, "band_gap_eV": 0.0, "states_at_fermi_level_per_eV_per_atom": 0.24, "unenhanced_sommerfeld_coefficient_mJ_per_K2_per_mol_of_atoms": 0.56, "density_g_per_cm3": 9.21, "volume_Å3_per_atom": 17.17, "magnetic_order": "none", "dimensions_of_bonding": 3, "is_polar": false, "nearest_neighbours_Å": {"Rh–Ge": 2.46, "Y–Ge": 2.79, "Rh–In": 2.83}, "neighbours": {"Y": "3 Ge (1 at 2.79 and 2 at 2.96 Å), 10 Rh (2 at 3.01, 4 at 3.11 and 4 at 3.18 Å) and 2 Y at 3.59 Å", "Rh1": "4 Ge at 2.48 Å, 4 Rh at 2.88 Å and 4 Y at 3.01 Å", "Rh2": "2 Ge at 2.46 Å (94° apart), 2 In at 2.83 Å, 4 Rh (1 at 2.88, 1 at 3.01 and 2 at 3.10 Å) and 4 Y (2 at 3.11 and 2 at 3.18 Å)", "In": "8 Rh at 2.83 Å [cube]", "Ge": "6 Rh (4 at 2.46 and 2 at 2.48 Å) and 3 Y (1 at 2.79 and 2 at 2.96 Å)"}, "shortest_distances_of_other_pairs_Å": {"Ge–Ge": 3.41, "In–In": 3.59, "Y–In": 3.61, "In–Ge": 3.88}, "lowest_mixture_of_other_formulas": [{"formula": "Y3Rh7Ge4", "space_group": "C2/m", "share_of_atoms": 0.7, "formation_energy_eV_per_atom": -0.919, "structure_is_from": "Alexandria"}, {"formula": "YRh4In3", "space_group": "P4/mmm", "share_of_atoms": 0.2, "formation_energy_eV_per_atom": -0.684, "structure_is_by_analogy": true}, {"formula": "YRh2In", "space_group": "Fm-3m", "share_of_atoms": 0.1, "formation_energy_eV_per_atom": -0.81, "structure_is_from": "the Materials Project"}], "energy_above_that_mixture_meV_per_atom": 6}, "structure": {"cell": {"a": 9.783, "c": 3.587}, "sites": [["Y", "4g", 0.1748, 0.6748, 0], ["Rh", "2c", 0, 0.5, 0.5], ["Rh", "8j", 0.0688, 0.2134, 0.5], ["In", "2a", 0, 0, 0], ["Ge", "4g", 0.3767, 0.8767, 0]], "relaxed_in": "r²SCAN", "before_relaxation": {"source": "a calculated one from the Alexandria database", "space_group": "P4/mbm", "cell": {"a": 9.86, "c": 3.614}, "sites": [["Y", "4g", 0.1749, 0.6749, 0], ["Rh", "2c", 0, 0.5, 0.5], ["Rh", "8j", 0.0686, 0.2125, 0.5], ["In", "2a", 0, 0, 0], ["Ge", "4g", 0.377, 0.877, 0]]}}, "notes_on_the_results": {"notes": ["The relaxed crystal is itself among the listed phases, one from Alexandria.", "No lower state came from starting with parallel spins.", "Its electrons could fill whole bands, but these overlap the next by at least 1.81 eV."]}, "run_times": {"relaxation_and_ground_state": ["The learned potential PET-MAD, first guess at the structure, which DFT may not use (20 atoms): 10 s on 4 vCPUs (Intel Xeon).", "r²SCAN single point, 4 runs (20 atoms): from 12 s (90 k-points, light settings) to 24 s (90 k-points, spin-polarised, light settings) on 4 vCPUs (AMD EPYC), summing to 80 s.", "r²SCAN single point (20 atoms, 252 k-points): 13 s on 16 vCPUs (AMD EPYC).", "r²SCAN relaxation (20 atoms, 108 k-points, 4 steps): 13 s on 16 vCPUs (Intel Xeon).", "r²SCAN single point with band energies (20 atoms, 126 k-points, bands at 87 k-points): 23 s on 16 vCPUs (AMD EPYC).", "Together these used 19 vCPU-minutes."]}}